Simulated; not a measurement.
{"formula": "Bi2CuScS5", "space_group": "Cmc2_1", "property": "Seebeck coefficient against doping and temperature", "of": {"carriers": "holes"}, "method": {"name": "Boltzmann equation at a constant relaxation time, on r²SCAN's bands with spin–orbit coupling", "program": "The DFT code and BoltzTraP2 26.3.1", "known_error": "In our tests on 18 doped crystals with gaps under 1 eV in r²SCAN, it missed 76 measured coefficients by 24 μV/K in the median, and nine in ten by under 100. Our checks add no k-points between the lines that a note describes, so a value can occasionally be off by several times what they show, above all where many bands cross near an edge, as in a supercell."}, "notes": ["Each mass is that of one parabolic band with as many holes and the same conductivity or Seebeck coefficient. Those are of the holes alone, and count the undoped crystal's own among them.", "While one sign of carrier conducts, the coefficient depends on how the relaxation time changes with energy, and not on its length. The second set of values has scattering in proportion to the density of states, which in doped crystals missed measurements by more, nearly always falling short, and sometimes had the wrong sign.", "Doping only moves the Fermi level in the static crystal's bands, which is crude at 10²¹ per cm³. Phonon drag and polarons are left out, and whether the crystal can be so doped or so heated isn't calculated.", "The remaining notes are on the crystal's structure and ground state.", "r²SCAN puts Cu's and Ag's filled d levels too high, so such a compound's gap is typically 0.6 to 1.1 eV too narrow, and can close.", "With spin–orbit coupling a gap in r²SCAN is usually too narrow, so it needn't be nearer the real one than the gap without."], "caution": "Some of these results are doubtful; see the notes after them.", "values": {"net_doping_per_cm3": [1e+18, 1e+19, 1e+20, 1e+21], "seebeck_coefficient_microvolt_per_K": {"300 K": [566, 368, 174, 37], "600 K": [620, 445, 250, 97], "900 K": [-40, 406, 312, 146]}, "seebeck_coefficient_with_scattering_by_density_of_states_microvolt_per_K": {"300 K": [534, 337, 151, -34], "600 K": [552, 402, 205, 20], "900 K": [-168, 298, 250, 71]}, "seebeck_coefficient_by_axis_microvolt_per_K": {"a": {"300 K": [568, 370, 177, 41], "600 K": [635, 450, 255, 103], "900 K": [143, 453, 318, 150]}, "b": {"300 K": [475, 277, 94, 161], "600 K": [-51, 503, 349, 224], "900 K": [-592, -402, 391, 242]}, "c": {"300 K": [560, 362, 166, null], "600 K": [588, 419, 221, null], "900 K": [-145, 341, 274, null]}}, "conductivity_over_relaxation_time_1e18_per_ohm_m_s": {"300 K": [0.024, 0.24, 2.3, 13], "600 K": [0.019, 0.18, 1.8, 12], "900 K": [0.086, 0.16, 1.4, 10]}, "conductivity_over_relaxation_time_by_axis_1e18_per_ohm_m_s": {"a": {"300 K": [0.058, 0.58, 5.6, 33], "600 K": [0.046, 0.45, 4.4, 30], "900 K": [0.17, 0.39, 3.4, 27]}, "b": {"300 K": [0.00051, 0.0048, 0.028, 0.31], "600 K": [0.00056, 0.0031, 0.029, 0.4], "900 K": [0.046, 0.016, 0.04, 0.47]}, "c": {"300 K": [0.014, 0.14, 1.3, null], "600 K": [0.01, 0.097, 0.9, null], "900 K": [0.047, 0.074, 0.6, null]}}, "undoped_seebeck_coefficient_microvolt_per_K": {"600 K": -195, "900 K": -148}, "undoped_seebeck_coefficient_with_scattering_by_density_of_states_microvolt_per_K": {"600 K": -405, "900 K": -242}, "undoped_seebeck_coefficient_by_axis_microvolt_per_K": {"a": {"600 K": 51, "900 K": 32}, "b": {"600 K": -812, "900 K": -585}, "c": {"600 K": -293, "900 K": -238}}, "undoped_conductivity_over_relaxation_time_1e18_per_ohm_m_s": {"600 K": 0.0045, "900 K": 0.089}, "undoped_conductivity_over_relaxation_time_by_axis_1e18_per_ohm_m_s": {"a": {"600 K": 0.008, "900 K": 0.16}, "b": {"600 K": 0.0027, "900 K": 0.056}, "c": {"600 K": 0.0028, "900 K": 0.051}}, "undoped_carriers_of_each_sign_per_cm3": {"600 K": 9.1e+16, "900 K": 2.4e+18}, "fermi_level_below_the_valence_band_top_eV": {"300 K": [-0.11, -0.05, 0.02, 0.17], "600 K": [-0.28, -0.16, -0.03, 0.14], "900 K": [-0.39, -0.29, -0.11, 0.11]}, "conductivity_mass_in_electron_masses": {"300 K": [1.2, 1.2, 1.2, 2.2], "600 K": [1.5, 1.5, 1.6, 2.4], "900 K": [2.0, 2.0, 2.1, 2.7]}, "seebeck_mass_in_electron_masses": {"300 K": [1.8, 1.7, 1.7, 1.2], "600 K": [1.6, 1.6, 1.6, 1.7], "900 K": [1.7, 1.7, 1.8, 2.0]}, "highest_power_factor_over_relaxation_time_1e10_W_per_m_K2_s": {"300 K": 7.0, "600 K": 13, "900 K": 22}, "doping_at_that_power_factor_per_cm3": {"300 K": 1e+20, "600 K": 3e+20, "900 K": 1e+21}, "seebeck_coefficient_at_that_power_factor_microvolt_per_K": {"300 K": 171, "600 K": 171, "900 K": 146}, "gap_of_these_bands_eV": 0.75}, "structure": {"cell": {"a": 3.858, "b": 18.015, "c": 11.898}, "sites": [["Bi", "4a", 0, 0.092, 0], ["Bi", "4a", 0, 0.1474, 0.4049], ["Cu", "4a", 0, 0.4264, 0.1854], ["Sc", "4a", 0, 0.1989, 0.7363], ["S", "4a", 0, 0.0593, 0.7858], ["S", "4a", 0, 0.2911, 0.389], ["S", "4a", 0, 0.3099, 0.0961], ["S", "4a", 0, 0.3462, 0.7497], ["S", "4a", 0, 0.4934, 0.0234]], "relaxed_in": "r²SCAN", "starting_structure": "a calculated one from the Alexandria database"}, "ground_state": {"method": "r²SCAN", "program": "dft", "energy_above_hull_meV_per_atom": 21, "magnetic_order": "none"}, "notes_on_the_results": {"notes": ["The undoped crystal's own electrons and holes change the coefficient by 10 μV/K or more up to 10¹⁸ per cm³ at 600 K and up to 10¹⁹ at 900 K, and the second set's often at heavier doping and lower temperature too. Those values, of which some even have their sign reversed, hang on the gap, and on giving electrons and holes the same relaxation time. r²SCAN usually makes a gap too narrow.", "The bands have a gap of 0.75 eV, against a gap of 1.07 eV without spin–orbit coupling.", "Within 0.3 eV of their top, the valence bands have maxima at Γ (one valley), at the zone-boundary point k = (0, 1, 0.5) (one valley, in one spin–orbit branch, 0.14 eV lower), at a point near k = (0, 0.42, 0) (2 valleys, in one spin–orbit branch, 0.17 eV lower), at the zone-boundary point k = (0, 1, 0) (one valley, in one spin–orbit branch, 0.19 eV lower) and further off at other points. Here k is in the reciprocal axes of the conventional cell. Valleys with a barrier of under 15 meV between them count as one. Where the coupling parts the spins, a valley that is named for a point may lie beside it. Where two bands cross, the interpolation can make the crossing look like a valley.", "The sums count the calculated bands' states within 1.2 eV of the band edges, with BoltzTraP2's limit on the Fermi function's argument (fd._FD_XMAX) set to 60. For the second set, our script finds the mean squared velocity at each energy in bins of 0.005 meV, on up to eight randomly shifted k-meshes.", "BoltzTraP2 interpolated the bands from 298 k-points that symmetry leaves distinct, and misses further points near the edges by about 2 meV. The crystal's lattice planes lie up to 11.9 Å apart, so each k-point near a band edge was put on a line of 12 across the zone, at right angles to those planes. As a check, the sums were repeated with lines of half as many, and with a Fourier series that is smoother from one line to the next, each time with other random shifts. That changes the given tables of Seebeck coefficients and conductivities by 4% or less, with a coefficient's size taken as at least 86 μV/K and at most 500. Any that it changes by over 5%, or doesn't give, is null, as is an axis's coefficient wherever its conductivity is. So is any mass or power factor that rests on one, or itself changes by over 10%, or whose best doping isn't settled.", "The undoped values hang on the gap, and the coefficient above all on the assumption that electrons and holes have the same relaxation time. At 600 K they hold only for a perfect crystal, since a real one's defects can outnumber so few carriers. At 300 K so few carriers cross the gap that they aren't given.", "The values without an axis are for grains of all orientations side by side. It can conduct under 5% as well along b as it does at best, so the coefficient there is of little use, and a few carriers of the other sign can set it.", "The highest power factor is sought among the dopings of 10¹⁷ to 10²¹ per cm³ that give the coefficient the carriers' own sign, and leave the Fermi level within 0.5 eV of the gap. At 900 K it is still rising at one of those limits."]}, "run_times": {"this_property": ["r²SCAN+SOC single point with band energies, 3 runs (18 atoms, 24 k-points): from 22 s (bands at 28 k-points) to 64 s (bands at 100 k-points) on 16 vCPUs, summing to 2.3 min.", "r²SCAN+SOC single point with band energies (18 atoms, 24 k-points, bands at 178 k-points): 9.4 min on 16 vCPUs (Intel Xeon).", "BoltzTraP2, band interpolation and Boltzmann transport, 3 runs (18 atoms, 28 bands): from 14 s (298 irreducible k-points) to 29 s (175 irreducible k-points) on 4 vCPUs (AMD EPYC), summing to 66 s.", "BoltzTraP2, band interpolation and search for valleys (18 atoms, 28 bands, 126 irreducible k-points): 2 s on 4 vCPUs (AMD EPYC).", "Together these used 3.2 vCPU-hours."]}}